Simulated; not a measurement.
{"formula": "GaN", "space_group": "P6_3mc", "property": "point defect", "of": {"defect": "Zn on Ga's site"}, "method": {"name": "r²SCAN supercell at one k-point, searched from several starting structures in PBEsol, corrected for its size, and set against HSE06's band edges, with the energies of the states that are stable or nearly so from a larger supercell of 140 atoms", "program": "VASP 6.6.1, with our DFT code for the band edges and the permittivity, and pydefect 0.10.1 for the correction", "known_error": "Twenty-four acceptors' levels were 0.26 eV from measured ones on average, and mostly too deep, and localised holes were up to 0.8 eV too deep; formation energies were 0.5 eV off for Schottky and Frenkel pairs, nearly all in halides, and a like calculation of neutral oxygen vacancies was 0.8 eV off; those tests had no larger supercell, with which 21 acceptors' error fell from 0.22 to 0.16 eV."}, "notes": ["Charges from +3 to −1 were calculated, in a supercell of 72 atoms whose images lie 9.5 Å apart. There, at one mean-value k-point, away from Γ, VASP relaxed 18 defect structures with PBEsol, and then, with r²SCAN, the best at each charge that the defect held. A relaxation stops, often at its first step in the second functional, once it is predicted to gain under 4 meV more in the first or 8 meV in the second, and that gain is counted. One that runs out of steps may have up to 50 meV left. The size correction (after Kumagai and Oba) uses a static permittivity of 9.6 to 10.6 by axis.", "The remaining notes are on the crystal's structure and ground state.", "The gap in r²SCAN is typically 20 to 30% too narrow, by our tests."], "caution": "Some of these results are doubtful; see the notes after them.", "values": {"host_band_gap_eV": 3.2, "stable_charges": [0, -1], "further_charges_may_be_stable": true, "transition_levels": [{"charges": "0/-1", "above_valence_band_eV": 0.56, "below_conduction_band_eV": 2.63, "kind": "hole localised at the defect"}], "formation_energy_with_fermi_level_at_valence_band_top_eV": {"0": 2.57, "-1": 3.13}, "formation_energy_with_fermi_level_in_mid_gap_eV": 1.53, "growth_for_these_energies": {"favours_the_defect": "most", "chemical_potentials_from_elements_at_0_K_eV": {"Zn": 0.0, "Ga": -0.28}, "in_equilibrium_with": ["N₂ gas at 1000 K and 1 bar", "elemental Zn"]}, "unpaired_electrons": {"0": 1, "-1": 0}}, "measured": ["Measured on GaN (P63mc): defect level above the valence band 0.4 eV (for Zn, acceptor, Zn on Ga site).", "Measured on GaN (P63mc): defect level above the valence band 370 meV (for Zn, acceptor).", "Measured on GaN (wurtzite, P63mc): defect level above the valence band 0.4 eV (for Zn, acceptor, Ga site).", "Measured on GaN (P63mc): defect level above the valence band 0.65 eV (for Zn, acceptor, one of several Zn levels).", "Measured on GaN (wurtzite, P63mc): defect level above the valence band 340 meV (for Zn, acceptor, Ga site, approximate).", "Measured on GaN (P63mc): defect level above the valence band 0.48 eV (for Zn, acceptor, one of several Zn levels)."], "structure": {"cell": {"a": 3.183, "c": 5.183}, "sites": [["Ga", "2b", "1/3", "2/3", 0], ["N", "2b", "1/3", "2/3", 0.3768]], "relaxed_in": "r²SCAN", "starting_structure": "a calculated one from the Materials Project"}, "ground_state": {"method": "r²SCAN", "program": "our DFT code", "energy_above_hull_meV_per_atom": 0, "magnetic_order": "none"}, "notes_on_the_results": {"notes": ["Aligned by the mean electrostatic potential, HSE06's valence-band top lies 0.56 eV below r²SCAN's, and its conduction-band bottom 0.30 eV above r²SCAN's, whose gap is 2.34 eV with the supercell's settings. Unless it is said below, a deep level stays put while those edges move, so its depth changes by that edge's shift.", "With r²SCAN, VASP also relaxed the states that are stable or nearly so in a larger supercell, of 140 atoms whose images lie 12.2 Å apart, and corrected them likewise. That changed their energies by +0.09 eV at 0, +0.20 eV at 0 with the hole trapped and −0.04 eV at −1. The results include those changes, while the structures, the relaxation that follows a capture and any other state's energy are the first cell's. Counting from the valence-band top, the first cell alone gave (0/−1) at 0.79 eV. A still larger cell might move (0/−1) by up to as much again, either way.", "At the level (0/−1) the hole is localised on and around one N (one with 3 Ga and 1 Zn neighbours). Its energy is taken from the orbital that it empties, in the distorted cell with that orbital filled, since r²SCAN would spread it out, and moves with the valence-band top from r²SCAN to HSE06. It isn't known whether the defect can turn positive, since no starting structure put a second hole into the first one's distortion.", "At a charge of −1, it has 4 N at 2.01 Å, where Ga had 4 N at 1.95 Å. At a charge of 0 the defect has the localised hole. 25% of its orbital is on one N, with 13% on one Zn and 25% in all on three more N nearby. The first N's 3 bonds to Ga, of 1.91 Å, lengthen by 0.03 Å, and its bond to Zn, of 2.01 Å, lengthens by 0.05 Å.", "The following capture's numbers are only for information, and aren't settled, since the carrier is loosely trapped, and in GaN such a one's emission came out 0.8 eV too low. At a charge of 0 the defect can capture an electron from the conduction-band bottom, which frees 2.64 eV. The atoms then move, by 0.8 amu^½ Å in mass-weighted distance, and give 0.29 eV to phonons, so the emission peaks at 2.34 eV. Of that relaxation, 0.15 eV is the correction for the cell's size, mostly for the ions' polarisation beyond it. The motion and its forces are only those within the cell. By the forces that set off that motion, the phonons' mean energy is 62 meV, and so the Huang–Rhys factor is 4.7. That makes the band 0.32 eV wide at half its height in the cold, and 0.35 eV at 300 K. The two states' parabolas cross 4.7 eV up, which is the classical barrier to capture without light. Any error in HSE06's gap passes into these energies.", "N₂ is taken as no richer than at 1000 K and 1 bar, and all else is at 0 K. With the Fermi level less than 0.06 eV below the conduction-band bottom its energy is below zero, so it would form until it had pushed the Fermi level back.", "In GaN, two holes that spread as far over their neighbours as this one still came out about 0.2 eV too deep in the larger supercell. Only the nearest neighbours are listed, so longer bonds may be left out. HSE06 often makes so wide a gap too narrow, by a few tenths of an eV or, in the widest, by over 2 eV, so levels may lie further from one edge or both than is given, and one just inside the true gap may be missed. The edges' error also passes into the formation energies of charged states, and of those with a shallow or localised carrier."]}, "run_times": {"this_property": ["Our DFT code, r²SCAN single point (4 atoms, 245 k-points): 5 s on 4 vCPUs (AMD EPYC).", "Our DFT code, HSE06 single point (4 atoms, 245 k-points): 9 s on 16 vCPUs (AMD EPYC).", "Our DFT code, r²SCAN single point with band energies (4 atoms, 486 k-points, bands at 4 k-points): 3 s on 4 vCPUs (AMD EPYC).", "Our DFT code, r²SCAN DFPT Γ-point phonons, permittivity and Born charges with their ground state (4 atoms, 486 k-points, 486-point k-mesh for the density and further k-points of its own for the field's response): 17 s on 4 vCPUs (AMD EPYC).", "pydefect, finite-size charge corrections, 26 runs: 2 to 4 s each on 4 vCPUs, summing to 56 s.", "Its runs, timed or not, include those on the perfect crystal, and any on an element, but not those behind its hull of competing phases."]}}